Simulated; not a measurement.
{"series": "Ions by the loss of X from Ti(NMe2)X3, in the gas", "what_changes": "the ligand X", "about": "These values are gathered from the members' own records, and the series may have further members that aren't given here. A pair of members is compared in the methods that have both. The methods disagree on it if two put it in opposite orders, each by more than any stated margin, and it's otherwise too close to tell if one is within that margin. Signs are counted likewise. A percentage is null where the mean size is within the margin. Agreement between methods doesn't show that they're right.", "quantities": [{"quantity": "the threshold at 0 K of dissociative attachment, with the electron on what is lost, in eV", "methods_and_checks": ["A threshold is the least energy that an electron has to bring for the parts at rest, with no barrier or resonance calculated, and a negative one means that the step gives out energy. Single points in PySCF, in a triple-zeta basis with diffuse functions (quadruple zeta for CCSD(T)), on ωB97X-D3(BJ) structures, with a shared spin–orbit shift and, unless the value is vertical, zero-point energy. A member may never have been made. Each ion has the lowest form that any start reached. Other isomers weren't searched for, and may lie lower. Thresholds of attachment aren't checked against measurements."], "members": [{"member": "e⁻ + TiF3(NMe2) → TiF2(NMe2) + F⁻ (X = F)", "ωB97M-V": 2.38, "PBE0-D3(BJ)": 2.49, "r²SCAN-D4": 2.78, "B2GP-PLYP-D3(BJ)": 2.54, "CCSD(T)": 2.6}, {"member": "e⁻ + TiCl3(NMe2) → TiCl2(NMe2) + Cl⁻ (X = Cl)", "note": "ωB97M-V is 0.41 eV from CCSD(T) for this value, so the main value is unsure.", "ωB97M-V": 0.35, "PBE0-D3(BJ)": 0.55, "r²SCAN-D4": 0.81, "B2GP-PLYP-D3(BJ)": 0.81, "CCSD(T)": 0.75}, {"member": "e⁻ + Ti(NH2)3(NMe2) → Ti(NH2)2(NMe2) + NH2⁻ (X = NH2, amido)", "ωB97M-V": 2.91, "PBE0-D3(BJ)": 3.03, "r²SCAN-D4": 3.15, "B2GP-PLYP-D3(BJ)": 3.16, "CCSD(T)": 3.14}, {"member": "e⁻ + Ti(NMe2)(OH)3 → Ti(NMe2)(OH)2 + OH⁻ (X = OH, hydroxo)", "ωB97M-V": 2.73, "PBE0-D3(BJ)": 2.88, "r²SCAN-D4": 3.08, "B2GP-PLYP-D3(BJ)": 2.92, "CCSD(T)": 2.92}], "agreement": {"margin": 0.05, "all methods": {"on_each_member's_sign": {"agree": 4, "disagree": 0}, "on_each_pair's_order": {"agree": 6, "disagree": 0}}, "PBE0-D3(BJ) against ωB97M-V": {"on_each_member's_sign": {"agree": 4, "disagree": 0}, "on_each_pair's_order": {"agree": 6, "disagree": 0}, "mean_difference": 0.145, "mean_absolute_difference_as_percent_of_the_mean_size": 6.9, "mean_absolute_difference_in_changes_between_members_as_percent_of_their_mean_size": 3.7}, "r²SCAN-D4 against ωB97M-V": {"on_each_member's_sign": {"agree": 4, "disagree": 0}, "on_each_pair's_order": {"agree": 6, "disagree": 0}, "mean_difference": 0.362, "mean_absolute_difference_as_percent_of_the_mean_size": 17.3, "mean_absolute_difference_in_changes_between_members_as_percent_of_their_mean_size": 8.8}, "B2GP-PLYP-D3(BJ) against ωB97M-V": {"on_each_member's_sign": {"agree": 4, "disagree": 0}, "on_each_pair's_order": {"agree": 6, "disagree": 0}, "mean_difference": 0.265, "mean_absolute_difference_as_percent_of_the_mean_size": 12.7, "mean_absolute_difference_in_changes_between_members_as_percent_of_their_mean_size": 12.0}, "CCSD(T) against ωB97M-V": {"on_each_member's_sign": {"agree": 4, "disagree": 0}, "on_each_pair's_order": {"agree": 6, "disagree": 0}, "mean_difference": 0.26, "mean_absolute_difference_as_percent_of_the_mean_size": 12.4, "mean_absolute_difference_in_changes_between_members_as_percent_of_their_mean_size": 8.0}}}, {"quantity": "the threshold at 0 K of dissociative ionisation, in eV", "methods_and_checks": ["A threshold is the least energy that an electron has to bring for the parts at rest, with no barrier or resonance calculated, and a negative one means that the step gives out energy. Single points in PySCF, in a triple-zeta basis with diffuse functions (quadruple zeta for CCSD(T)), on ωB97X-D3(BJ) structures, with a shared spin–orbit shift and, unless the value is vertical, zero-point energy. A member may never have been made. Each ion has the lowest form that any start reached. Other isomers weren't searched for, and may lie lower. The check that follows covers only the members that are marked as within it. On 16 measured thresholds of dissociative ionisation (of halomethanes, three hydrides and three carbonyls), ωB97M-V is off by a mean of 0.25 eV (2.1%), which passes the limit of 3% that was set beforehand, as do its trends."], "members": [{"member": "e⁻ + TiF3(NMe2) → TiF2(NMe2)⁺ + F + 2 e⁻ (X = F)", "ωB97M-V": 13.31, "PBE0-D3(BJ)": 13.19, "r²SCAN-D4": 13.34, "B2GP-PLYP-D3(BJ)": 13.22, "CCSD(T)": 13.35}, {"member": "e⁻ + TiCl3(NMe2) → TiCl2(NMe2)⁺ + Cl + 2 e⁻ (X = Cl)", "ωB97M-V": 11.71, "PBE0-D3(BJ)": 11.68, "r²SCAN-D4": 11.75, "B2GP-PLYP-D3(BJ)": 11.66, "CCSD(T)": 11.75}, {"member": "e⁻ + Ti(NH2)3(NMe2) → Ti(NH2)2(NMe2)⁺ + NH2 + 2 e⁻ (X = NH2, amido)", "ωB97M-V": 9.74, "PBE0-D3(BJ)": 9.6, "r²SCAN-D4": 9.56, "B2GP-PLYP-D3(BJ)": 9.67, "CCSD(T)": 9.88}, {"member": "e⁻ + Ti(NMe2)(OH)3 → Ti(NMe2)(OH)2⁺ + OH + 2 e⁻ (X = OH, hydroxo)", "ωB97M-V": 11.09, "PBE0-D3(BJ)": 10.98, "r²SCAN-D4": 11.05, "B2GP-PLYP-D3(BJ)": 11.01, "CCSD(T)": 11.16}], "agreement": {"margin": 0.05, "all methods": {"on_each_member's_sign": {"agree": 4, "disagree": 0}, "on_each_pair's_order": {"agree": 6, "disagree": 0}}, "PBE0-D3(BJ) against ωB97M-V": {"on_each_member's_sign": {"agree": 4, "disagree": 0}, "on_each_pair's_order": {"agree": 6, "disagree": 0}, "mean_difference": -0.1, "mean_absolute_difference_as_percent_of_the_mean_size": 0.9, "mean_absolute_difference_in_changes_between_members_as_percent_of_their_mean_size": 3.0}, "r²SCAN-D4 against ωB97M-V": {"on_each_member's_sign": {"agree": 4, "disagree": 0}, "on_each_pair's_order": {"agree": 6, "disagree": 0}, "mean_difference": -0.0375, "mean_absolute_difference_as_percent_of_the_mean_size": 0.6, "mean_absolute_difference_in_changes_between_members_as_percent_of_their_mean_size": 6.4}, "B2GP-PLYP-D3(BJ) against ωB97M-V": {"on_each_member's_sign": {"agree": 4, "disagree": 0}, "on_each_pair's_order": {"agree": 6, "disagree": 0}, "mean_difference": -0.0725, "mean_absolute_difference_as_percent_of_the_mean_size": 0.6, "mean_absolute_difference_in_changes_between_members_as_percent_of_their_mean_size": 1.1}, "CCSD(T) against ωB97M-V": {"on_each_member's_sign": {"agree": 4, "disagree": 0}, "on_each_pair's_order": {"agree": 6, "disagree": 0}, "mean_difference": 0.0725, "mean_absolute_difference_as_percent_of_the_mean_size": 0.6, "mean_absolute_difference_in_changes_between_members_as_percent_of_their_mean_size": 2.9}}}, {"quantity": "the threshold at 0 K of dissociative attachment, with the electron on what remains, in eV", "methods_and_checks": ["A threshold is the least energy that an electron has to bring for the parts at rest, with no barrier or resonance calculated, and a negative one means that the step gives out energy. Single points in PySCF, in a triple-zeta basis with diffuse functions (quadruple zeta for CCSD(T)), on ωB97X-D3(BJ) structures, with a shared spin–orbit shift and, unless the value is vertical, zero-point energy. A member may never have been made. Each ion has the lowest form that any start reached. Other isomers weren't searched for, and may lie lower. Thresholds of attachment aren't checked against measurements."], "members": [{"member": "e⁻ + TiF3(NMe2) → TiF2(NMe2)⁻ + F (X = F)", "note": "The methods disagree on the spin of TiF2(NMe2)⁻: in CCSD(T) the singlet, at the neutral's structure, is 0.12 eV below the relaxed triplet that is given, in electronic energy. CCSD(T) is unsure, since its triples move it by 0.63 eV for this value. The singlet of TiF2(NMe2)⁻ lies too close to its triplet to be sure of its spin.", "ωB97M-V": 5.21, "PBE0-D3(BJ)": 5.19, "r²SCAN-D4": 5.71, "B2GP-PLYP-D3(BJ)": 5.46, "CCSD(T)": 5.53}, {"member": "e⁻ + TiCl3(NMe2) → TiCl2(NMe2)⁻ + Cl (X = Cl)", "note": "ωB97M-V is 0.55 eV from CCSD(T) for this value, so the main value is unsure. CCSD(T) is unsure, since its triples move it by 0.89 eV for this value.", "ωB97M-V": 2.68, "PBE0-D3(BJ)": 2.92, "r²SCAN-D4": 3.39, "B2GP-PLYP-D3(BJ)": 3.26, "CCSD(T)": 3.23}, {"member": "e⁻ + Ti(NH2)3(NMe2) → Ti(NH2)2(NMe2)⁻ + NH2 (X = NH2, amido)", "note": "The methods disagree on the spin of Ti(NH2)2(NMe2)⁻: the triplet is lower in PBE0-D3(BJ) and B2GP-PLYP-D3(BJ), by up to 0.10 eV. The relaxed Ti(NH2)2(NMe2)⁻ is taken as the singlet in every method. In ωB97M-V, Ti(NH2)2(NMe2)⁻ is a mixture of spins (⟨S²⟩ is 0.36, against 0.00 for a pure singlet), and no energy is corrected for that.", "ωB97M-V": 3.65, "PBE0-D3(BJ)": 3.73, "r²SCAN-D4": 3.79, "B2GP-PLYP-D3(BJ)": 4.01, "CCSD(T)": 3.91}, {"member": "e⁻ + Ti(NMe2)(OH)3 → Ti(NMe2)(OH)2⁻ + OH (X = OH, hydroxo)", "note": "The methods disagree on the spin of Ti(NMe2)(OH)2⁻: the triplet is lower in PBE0-D3(BJ), by up to 0.04 eV. The relaxed Ti(NMe2)(OH)2⁻ is taken as the singlet in every method.", "ωB97M-V": 4.39, "PBE0-D3(BJ)": 4.5, "r²SCAN-D4": 4.67, "B2GP-PLYP-D3(BJ)": 4.59, "CCSD(T)": 4.5}], "agreement": {"margin": 0.05, "all methods": {"on_each_member's_sign": {"agree": 4, "disagree": 0}, "on_each_pair's_order": {"agree": 6, "disagree": 0}}, "PBE0-D3(BJ) against ωB97M-V": {"on_each_member's_sign": {"agree": 4, "disagree": 0}, "on_each_pair's_order": {"agree": 6, "disagree": 0}, "mean_difference": 0.103, "mean_absolute_difference_as_percent_of_the_mean_size": 2.8, "mean_absolute_difference_in_changes_between_members_as_percent_of_their_mean_size": 9.7}, "r²SCAN-D4 against ωB97M-V": {"on_each_member's_sign": {"agree": 4, "disagree": 0}, "on_each_pair's_order": {"agree": 6, "disagree": 0}, "mean_difference": 0.408, "mean_absolute_difference_as_percent_of_the_mean_size": 10.2, "mean_absolute_difference_in_changes_between_members_as_percent_of_their_mean_size": 23.2}, "B2GP-PLYP-D3(BJ) against ωB97M-V": {"on_each_member's_sign": {"agree": 4, "disagree": 0}, "on_each_pair's_order": {"agree": 6, "disagree": 0}, "mean_difference": 0.347, "mean_absolute_difference_as_percent_of_the_mean_size": 8.7, "mean_absolute_difference_in_changes_between_members_as_percent_of_their_mean_size": 15.0}, "CCSD(T) against ωB97M-V": {"on_each_member's_sign": {"agree": 4, "disagree": 0}, "on_each_pair's_order": {"agree": 6, "disagree": 0}, "mean_difference": 0.31, "mean_absolute_difference_as_percent_of_the_mean_size": 7.8, "mean_absolute_difference_in_changes_between_members_as_percent_of_their_mean_size": 16.6}}}]}